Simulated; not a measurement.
{"formula": "Mg2Pd4Pt2P", "space_group": "I4/mmm", "property": "Bader charges", "method": {"name": "r²SCAN, with Bader's analysis of the density", "program": "our DFT code", "known_error": "In our tests on over 100 crystals, our DFT code's and VASP's mean charges of an element differed by 0.01 e in the median, and by about 0.3 e at most, in perchlorates, where our DFT code's match a calculation with all the electrons."}, "notes": ["A Bader charge is not an oxidation state: in a salt it's usually smaller, and in an alloy it also counts how the atoms share the space.", "Our own script averages the atoms' charges, and gives any maximum of the density on a bond between two like atoms of a non-metal or metalloid to those atoms.", "Electrons between the atoms, as in an electride, count as an atom's unless the density has a maximum there.", "The values leave out spin–orbit coupling."], "values": {"mean_charges_e": {"Mg": 1.64, "Pd": -0.46, "Pt": -0.93, "P": 0.45}, "mean_basin_volumes_Å3": {"Mg": 6.0, "Pd": 19.1, "Pt": 22.8, "P": 10.0}}, "structure": {"cell": {"a": 5.882, "c": 8.328}, "sites": [["Mg", "4d", 0, 0.5, 0.25], ["Pd", "8h", 0.2661, 0.2661, 0], ["Pt", "4e", 0, 0, 0.2643], ["P", "2a", 0, 0, 0]], "relaxed_in": "r²SCAN", "starting_structure": "a calculated one from the Alexandria database"}, "ground_state": {"method": "r²SCAN", "program": "our DFT code", "energy_above_hull_meV_per_atom": 40, "magnetic_order": "none"}, "run_times": {"this_property": ["Our DFT code, r²SCAN single point with Bader charges (9 atoms, 600 k-points): 30 s on 4 vCPUs (AMD EPYC)."]}}